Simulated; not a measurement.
{"formula": "LaZnIn2", "space_group": "Cmcm", "property": "Bader charges", "method": {"name": "r²SCAN, with Bader's analysis of the density", "program": "our DFT code", "known_error": "In our tests on over 100 crystals, our DFT code's and VASP's mean charges of an element differed by 0.01 e in the median, and by about 0.3 e at most, in perchlorates, where our DFT code's match a calculation with all the electrons."}, "notes": ["A Bader charge is not an oxidation state: in a salt it's usually smaller, and in an alloy it also counts how the atoms share the space.", "Our own script averages the atoms' charges, and gives any maximum of the density on a bond between two like atoms of a non-metal or metalloid to those atoms.", "Electrons between the atoms, as in an electride, count as an atom's unless the density has a maximum there."], "values": {"mean_charges_e": {"La": 1.33, "Zn": -0.39, "In": -0.47}, "mean_basin_volumes_Å3": {"La": 24.7, "Zn": 20.2, "In": 27.2}}, "structure": {"cell": {"a": 4.672, "b": 11.456, "c": 7.425}, "sites": [["La", "4c", 0, 0.0873, 0.25], ["Zn", "4c", 0, 0.7997, 0.25], ["In", "8f", 0, 0.3731, 0.052]], "relaxed_in": "r²SCAN", "starting_structure": "a calculated one from the Alexandria database"}, "ground_state": {"method": "r²SCAN", "program": "our DFT code", "energy_above_hull_meV_per_atom": 101, "magnetic_order": "none"}, "run_times": {"this_property": ["Our DFT code, r²SCAN single point with Bader charges (8 atoms, 540 k-points): 71 s on 4 vCPUs (Intel Xeon)."]}}